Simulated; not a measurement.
{"series": "Oxygen vacancies in amorphous In–Ga–Zn oxide (In:Ga:Zn = 1:1:2)", "what_changes": "the site, named by the metals about the O that was taken out", "about": "These values are gathered from the members' own records, and the series may have further members that aren't given here. A pair of members is compared in the methods that have both. The methods disagree on it if two put it in opposite orders, each by more than any stated margin, and it's otherwise too close to tell if one is within that margin. Signs are counted likewise. A percentage is null where the mean size is within the margin. Agreement between methods doesn't show that they're right.", "quantities": [{"quantity": "the level (+2/0) from the conduction edge, in eV"}, {"quantity": "the level (+2/0) from the conduction edge once each charge has made the most downhill of its lowest few hops, if any, in eV"}, {"quantity": "the level (+2/0) from the conduction edge with both charges at the chosen site, before any settling elsewhere, in eV"}, {"quantity": "the formation energy at charge +2, in eV"}, {"quantity": "the formation energy at charge 0, in eV"}, {"quantity": "the barrier of the lowest hop found at charge +2 (the vacancy moves), in eV", "methods_and_checks": ["Plane-wave PAW DFT, in periodic amorphous cells of about 72 metal atoms that a learned potential quenched and r²SCAN relaxed. r²SCAN found the structures, and the hybrids are single points there. DD-PBE0 has 1/ε∞ of exact exchange, and HISS is a double range-separated hybrid. \"HSE06, relaxed\" is no single point, but has each structure converged again in HSE06. At each charge DFT relaxed starting structures about the site, and for a full shell that stayed there a learned potential proposed more. The lowest form at the site was taken, which needn't be the lowest in the cell. Where hops were searched, it then settled, step by step, into any lower minimum that it reaches with its electrons kept, either over less than 0.2 eV or, if that minimum is no hop away, by a way no higher than its lowest hop. Values are for the settled form unless they say otherwise. A vacancy lies at that O site of the perfect film which is left over when all O are matched to those by the least movement, so it can move while trapped electrons stay on some of the same metals. An ionised one often settles at another site, and its main level then includes that move. Annealing, which wasn't done, would let an ionised one find lower sites and the glass close up further about it, and so raise its levels. A hop moves an O or H by over 1.5 Å to another site, or changes what an H is bonded to. It keeps any trapped electrons at every minimum and saddle on its way, and in r²SCAN has a barrier back of at least 0.15 eV. Its barrier is r²SCAN's highest saddle over the start, with no zero-point energy or correction for images. Where it has several, those within 0.1 eV of that one were tested too, and some lower ones, as where its prefactor is large. Its rate adds the waiting time over any of them that lengthens the wait by a quarter or more in some method. An untested one may still be the slowest. A rate is along that one way, and counts no time in any minimum but the start. A hop's end may fall further. A single hop may be undone, so these aren't the activation energies of diffusion. A hop is a site's lowest of its sort in r²SCAN, even where the defect would sooner ionise. A site has no value where none of that sort was converged, and may have none where its search suggests a lower one, so those that have one needn't be typical. Nor has it one in a method in which the hop is shallow, with a filled level at its start or a counted saddle over the conduction edge or within 0.3 eV of it. Against the RPA at the same structures, 36 barriers of defects with H were on average 12% lower in r²SCAN, and 7 to 8% in HSE06 and DD-PBE0, while HISS's scattered by 12%. For 24 of bare vacancies, the root mean square difference was 5% in HSE06 and DD-PBE0, 10% in r²SCAN and 14% in HISS. Converged again in cells eight times as large, in r²SCAN at the lower cutoff, 61 barriers moved by 0.10 eV (root mean square; 12% of their mean), and most where the defect rearranges the film widely. Nine more had saddles whose filled level lay over r²SCAN's conduction edge or within 0.3 eV of it, and at least four of those ionised. Even with their electrons kept at the defect, the nine fell by 25% on average (17% in HSE06 at those structures), and two by over 75%. We found no measured barrier or rate that is known to be this defect's, so these values are unchecked. Models of films' anneals and transistors' drift that were built on like calculations have missed their tests against measurements."], "members": [{"member": "cell 1, site 112 (In2Ga)", "HSE06": 0.41, "DD-PBE0": 0.41, "HISS": 0.4, "HSE06, relaxed": 0.42}, {"member": "cell 1, site 132 (Ga2Zn)", "r²SCAN": 1.0, "HSE06": 1.06, "DD-PBE0": 1.07, "HISS": 1.13}, {"member": "cell 1, site 73 (In2Zn2)", "r²SCAN": 0.71, "HSE06": 0.71, "DD-PBE0": 0.72, "HISS": 0.72, "HSE06, relaxed": 0.72}, {"member": "cell 1, site 81 (GaZn2)", "note": "Its defect led to a lower form of the cell.", "r²SCAN": 0.81, "HSE06": 0.83, "DD-PBE0": 0.85, "HISS": 0.99, "HSE06, relaxed": 0.83}, {"member": "cell 2, site 103 (InGaZn2)", "r²SCAN": 0.34, "HSE06": 0.43, "HISS": 0.53, "HSE06, relaxed": 0.43}, {"member": "cell 2, site 115 (InGaZn2)", "r²SCAN": 1.26, "HSE06": 1.31, "DD-PBE0": 1.34, "HISS": 1.49, "HSE06, relaxed": 1.3}, {"member": "cell 2, site 126 (In3Zn)", "r²SCAN": 1.0, "HSE06": 0.98, "DD-PBE0": 0.97, "HISS": 0.94, "HSE06, relaxed": 0.97}, {"member": "cell 2, site 153 (InGaZn2)", "r²SCAN": 0.44, "HSE06": 0.37, "DD-PBE0": 0.35, "HISS": 0.34}, {"member": "cell 3, site 109 (In2Zn2)", "HSE06": 0.18, "DD-PBE0": 0.17, "HISS": 0.13, "HSE06, relaxed": 0.18}, {"member": "cell 3, site 120 (In2Zn2)", "note": "Its defect led to a lower form of the cell.", "HSE06": 0.37, "HISS": 0.43}, {"member": "cell 3, site 122 (InGaZn2)", "r²SCAN": 0.8, "HSE06": 0.84, "DD-PBE0": 0.85, "HISS": 0.87, "HSE06, relaxed": 0.83}, {"member": "cell 3, site 87 (Ga2Zn)", "r²SCAN": 0.59, "HSE06": 0.6, "DD-PBE0": 0.59, "HSE06, relaxed": 0.63}, {"member": "cell 4, site 107 (InZn2)", "note": "Its own metals are In2Zn2.", "r²SCAN": 0.78, "HSE06": 0.93, "DD-PBE0": 0.95, "HISS": 1.08, "HSE06, relaxed": 0.91}, {"member": "cell 4, site 136 (InGaZn2)", "r²SCAN": 0.62, "HSE06": 0.58, "DD-PBE0": 0.58, "HISS": 0.56, "HSE06, relaxed": 0.59}, {"member": "cell 4, site 83 (InGa2)", "note": "Its defect led to a lower form of the cell.", "r²SCAN": 0.89, "DD-PBE0": 0.9, "HISS": 1.0}, {"member": "cell 4, site 85 (GaZn2)", "r²SCAN": 0.58, "HSE06": 0.65, "DD-PBE0": 0.72, "HISS": 0.85, "HSE06, relaxed": 0.65}, {"member": "cell 5, site 118 (InGaZn)", "r²SCAN": 0.28, "HSE06": 0.32, "DD-PBE0": 0.33, "HSE06, relaxed": 0.32}, {"member": "cell 5, site 159 (Ga2Zn)", "note": "Its own metals are Zn4.", "r²SCAN": 0.57, "HSE06": 0.59, "DD-PBE0": 0.62, "HISS": 0.7, "HSE06, relaxed": 0.59}, {"member": "cell 5, site 79 (In2GaZn)", "r²SCAN": 0.88, "HSE06": 0.93, "DD-PBE0": 0.96, "HISS": 1.09, "HSE06, relaxed": 0.92}, {"member": "cell 5, site 81 (InGaZn2)", "note": "Its own metals are Zn4.", "HISS": 0.46}, {"member": "cell 6, site 116 (InZn3)", "r²SCAN": 0.43, "HSE06": 0.43, "DD-PBE0": 0.42, "HISS": 0.46, "HSE06, relaxed": 0.44}, {"member": "cell 6, site 120 (GaZn3)", "note": "Its own metals are InZn3.", "r²SCAN": 0.62, "HSE06": 0.69, "DD-PBE0": 0.72, "HISS": 0.85, "HSE06, relaxed": 0.7}, {"member": "cell 6, site 156 (Ga2Zn)", "HSE06": 0.6, "DD-PBE0": 0.62, "HISS": 0.69, "HSE06, relaxed": 0.6}, {"member": "cell 7, site 108 (GaZn2)", "note": "Its defect led to a lower form of the cell.", "r²SCAN": 0.97, "DD-PBE0": 1.05, "HISS": 1.12}, {"member": "cell 7, site 125 (InZn2)", "r²SCAN": 0.34, "HSE06": 0.37}, {"member": "cell 7, site 139 (GaZn3)", "r²SCAN": 0.29, "HSE06": 0.35, "DD-PBE0": 0.37, "HISS": 0.42, "HSE06, relaxed": 0.35}, {"member": "cell 7, site 89 (In2Ga)", "note": "Its own metals are InZn3.", "r²SCAN": 1.04, "HSE06": 1.02, "DD-PBE0": 0.99, "HISS": 0.94, "HSE06, relaxed": 1.02}, {"member": "cell 8, site 121 (InZn2)", "note": "Its own metals are InGa2Zn.", "r²SCAN": 0.5, "HSE06": 0.55, "DD-PBE0": 0.57, "HISS": 0.63, "HSE06, relaxed": 0.55}, {"member": "cell 8, site 130 (InGaZn2)", "HSE06": 0.52, "DD-PBE0": 0.55, "HISS": 0.63, "HSE06, relaxed": 0.52}, {"member": "cell 8, site 133 (In2Zn2)", "note": "Its own metals are GaZn3.", "r²SCAN": 1.34, "HSE06": 1.36, "DD-PBE0": 1.4, "HISS": 1.55, "HSE06, relaxed": 1.37}, {"member": "cell 8, site 79 (Ga2Zn)", "r²SCAN": 0.55, "HSE06": 0.59, "DD-PBE0": 0.6, "HISS": 0.58, "HSE06, relaxed": 0.59}]}, {"quantity": "the barrier of the lowest hop found at charge 0 (the vacancy moves), in eV", "methods_and_checks": ["Plane-wave PAW DFT, in periodic amorphous cells of about 72 metal atoms that a learned potential quenched and r²SCAN relaxed. r²SCAN found the structures, and the hybrids are single points there. DD-PBE0 has 1/ε∞ of exact exchange, and HISS is a double range-separated hybrid. \"HSE06, relaxed\" is no single point, but has each structure converged again in HSE06. At each charge DFT relaxed starting structures about the site, and for a full shell that stayed there a learned potential proposed more. The lowest form at the site was taken, which needn't be the lowest in the cell. Where hops were searched, it then settled, step by step, into any lower minimum that it reaches with its electrons kept, either over less than 0.2 eV or, if that minimum is no hop away, by a way no higher than its lowest hop. Values are for the settled form unless they say otherwise. A vacancy lies at that O site of the perfect film which is left over when all O are matched to those by the least movement, so it can move while trapped electrons stay on some of the same metals. An ionised one often settles at another site, and its main level then includes that move. Annealing, which wasn't done, would let an ionised one find lower sites and the glass close up further about it, and so raise its levels. A hop moves an O or H by over 1.5 Å to another site, or changes what an H is bonded to. It keeps any trapped electrons at every minimum and saddle on its way, and in r²SCAN has a barrier back of at least 0.15 eV. Its barrier is r²SCAN's highest saddle over the start, with no zero-point energy or correction for images. Where it has several, those within 0.1 eV of that one were tested too, and some lower ones, as where its prefactor is large. Its rate adds the waiting time over any of them that lengthens the wait by a quarter or more in some method. An untested one may still be the slowest. A rate is along that one way, and counts no time in any minimum but the start. A hop's end may fall further. A single hop may be undone, so these aren't the activation energies of diffusion. A hop is a site's lowest of its sort in r²SCAN, even where the defect would sooner ionise. A site has no value where none of that sort was converged, and may have none where its search suggests a lower one, so those that have one needn't be typical. Nor has it one in a method in which the hop is shallow, with a filled level at its start or a counted saddle over the conduction edge or within 0.3 eV of it. Against the RPA at the same structures, 36 barriers of defects with H were on average 12% lower in r²SCAN, and 7 to 8% in HSE06 and DD-PBE0, while HISS's scattered by 12%. For 24 of bare vacancies, the root mean square difference was 5% in HSE06 and DD-PBE0, 10% in r²SCAN and 14% in HISS. Converged again in cells eight times as large, in r²SCAN at the lower cutoff, 61 barriers moved by 0.10 eV (root mean square; 12% of their mean), and most where the defect rearranges the film widely. Nine more had saddles whose filled level lay over r²SCAN's conduction edge or within 0.3 eV of it, and at least four of those ionised. Even with their electrons kept at the defect, the nine fell by 25% on average (17% in HSE06 at those structures), and two by over 75%. We found no measured barrier or rate that is known to be this defect's, so these values are unchecked. Models of films' anneals and transistors' drift that were built on like calculations have missed their tests against measurements."], "members": [{"member": "cell 1, site 112 (In2Ga)", "note": "In r²SCAN it would probably ionise first.", "DD-PBE0": 2.25, "HISS": 2.63, "HSE06, relaxed": 2.07}, {"member": "cell 1, site 132 (Ga2Zn)", "note": "In r²SCAN it would probably ionise first.", "DD-PBE0": 2.03}, {"member": "cell 1, site 73 (In2Zn2)", "note": "In r²SCAN it would probably ionise first."}, {"member": "cell 2, site 115 (InGaZn2)", "note": "In r²SCAN it would probably ionise first.", "HSE06": 1.59, "DD-PBE0": 1.67, "HISS": 1.85, "HSE06, relaxed": 1.6}, {"member": "cell 2, site 126 (In3Zn)", "note": "In r²SCAN it would probably ionise first.", "DD-PBE0": 1.19, "HISS": 1.49}, {"member": "cell 3, site 109 (In2Zn2)", "note": "In r²SCAN it would probably ionise first.", "DD-PBE0": 1.65}, {"member": "cell 3, site 87 (Ga2Zn)", "note": "In r²SCAN it would probably ionise first.", "r²SCAN": 1.2, "HSE06": 1.24, "DD-PBE0": 1.25, "HISS": 1.33, "HSE06, relaxed": 1.17}, {"member": "cell 4, site 107 (InZn2)", "note": "In r²SCAN it would probably ionise first.", "HSE06": 1.81, "DD-PBE0": 1.95, "HISS": 2.28, "HSE06, relaxed": 1.81}, {"member": "cell 4, site 136 (InGaZn2)", "DD-PBE0": 1.55}, {"member": "cell 4, site 83 (InGa2)", "note": "Its defect led to a lower form of the cell. In r²SCAN it would probably ionise first.", "r²SCAN": 1.44, "HSE06": 1.6, "DD-PBE0": 1.68, "HISS": 2.02, "HSE06, relaxed": 1.58}, {"member": "cell 4, site 85 (GaZn2)", "r²SCAN": 0.93, "HSE06": 1.0, "DD-PBE0": 1.02, "HISS": 1.1, "HSE06, relaxed": 0.99}, {"member": "cell 5, site 118 (InGaZn)", "note": "In r²SCAN it would probably ionise first.", "DD-PBE0": 3.05, "HISS": 3.45, "HSE06, relaxed": 2.87}, {"member": "cell 5, site 159 (Ga2Zn)", "note": "In r²SCAN it would probably ionise first.", "HSE06": 1.79, "DD-PBE0": 1.93, "HISS": 2.32, "HSE06, relaxed": 1.79}, {"member": "cell 5, site 79 (In2GaZn)", "note": "In r²SCAN it would probably ionise first.", "DD-PBE0": 1.51}, {"member": "cell 5, site 81 (InGaZn2)", "note": "In r²SCAN it would probably ionise first.", "HSE06": 1.9, "DD-PBE0": 2.0, "HISS": 2.27}, {"member": "cell 6, site 116 (InZn3)", "note": "In r²SCAN it would probably ionise first.", "HSE06": 1.83, "DD-PBE0": 1.94, "HISS": 2.16, "HSE06, relaxed": 1.84}, {"member": "cell 6, site 122 (In2Zn2)", "note": "In r²SCAN it would probably ionise first.", "r²SCAN": 1.21, "HSE06": 1.22, "DD-PBE0": 1.23, "HISS": 1.3, "HSE06, relaxed": 1.21}, {"member": "cell 6, site 156 (Ga2Zn)", "note": "In r²SCAN it would probably ionise first.", "HSE06": 3.59, "DD-PBE0": 3.62, "HISS": 3.72}, {"member": "cell 7, site 108 (GaZn2)", "note": "Its defect led to a lower form of the cell. In r²SCAN it would probably ionise first.", "HSE06": 2.48, "DD-PBE0": 2.63, "HISS": 3.12, "HSE06, relaxed": 2.49}, {"member": "cell 7, site 125 (InZn2)", "r²SCAN": 1.06, "HSE06": 1.12, "DD-PBE0": 1.12, "HSE06, relaxed": 1.12}, {"member": "cell 7, site 139 (GaZn3)", "note": "In r²SCAN it would probably ionise first.", "HSE06": 2.39, "DD-PBE0": 2.46, "HISS": 2.65}, {"member": "cell 7, site 89 (In2Ga)", "note": "In r²SCAN it would probably ionise first.", "r²SCAN": 1.6, "HSE06": 1.91, "DD-PBE0": 2.03, "HISS": 2.42, "HSE06, relaxed": 1.93}, {"member": "cell 8, site 121 (InZn2)", "note": "In r²SCAN it would probably ionise first.", "HSE06": 1.67, "DD-PBE0": 1.78, "HISS": 2.05}, {"member": "cell 8, site 130 (InGaZn2)", "note": "In r²SCAN it would probably ionise first.", "DD-PBE0": 2.05}, {"member": "cell 8, site 133 (In2Zn2)", "note": "In r²SCAN it would probably ionise first.", "DD-PBE0": 2.45, "HISS": 2.83}, {"member": "cell 8, site 79 (Ga2Zn)", "note": "In r²SCAN it would probably ionise first.", "r²SCAN": 1.58, "HSE06": 1.68, "DD-PBE0": 1.75, "HISS": 2.06, "HSE06, relaxed": 1.68}]}]}